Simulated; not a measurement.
{"formula": "MnCoNiSi", "space_group": "F-43m", "property": "orbital make-up of the electronic states", "method": {"name": "r²SCAN, with Löwdin's projections of the states", "program": "our DFT code", "known_error": "In our tests on 61 crystals, our DFT code and VASP agreed within 0.05 eV on a centre and 1 point on a share nine times in ten, but another choice of orbitals often changes a share by 10 to 60% of itself, and typically moves a centre by 0.1 eV, or by 0.3 for an early metal's d and 0.7 for a metal's p."}, "notes": ["Our DFT code projects the states on free atoms' orbitals, made orthogonal by Löwdin's method, and our own script averages over energy, so counts and shares are approximate.", "A shell's centre is the mean energy of the middle 80% of its filled states, over all its element's atoms, and its marks are the means around their 10% and 90% points. Its count includes its share of the bonds, so a formally empty shell has one too.", "Energies are from the Fermi level, and states are counted down to −12 eV, or −17 for Si 3p. A shell may have gaps between its marks, so its centre is a mean and needn't be a level. Weight in a distant band can pull a mark far out, and the centre too.", "Densities of states are of both spins, and are converged to about 5%, except beside narrow peaks and in dips. Those at the Fermi level are averaged over about 0.1 eV, so beside a steep edge they take in its tail.", "The rest of the states lies in shells that aren't named, such as most elements' outer s, or in no orbital, as between the atoms. Most metals' empty p shells aren't projected on, so their neighbours' counts and shares take in part of that weight.", "The remaining notes are on the crystal's structure and ground state.", "r²SCAN puts the magnetic metals Cr, Fe and Co too low in energy beside many of their compounds, so one that has been made can seem unstable, most of all where that element is among its competing phases.", "r²SCAN can give a metal moments that are too large, or that the real one lacks, and can choose the wrong order."], "caution": "The crystal's structure or ground state is in some doubt; see the notes after the results.", "values": {"filled_shells": {"Mn 3d": {"electrons_per_atom": 5.7, "centre_eV": -3.2, "lower_mark_eV": -5.6, "upper_mark_eV": -1.6}, "Co 3d": {"electrons_per_atom": 7.9, "centre_eV": -2.97, "lower_mark_eV": -5.2, "upper_mark_eV": -1.7}, "Ni 3d": {"electrons_per_atom": 8.8, "centre_eV": -3.34, "lower_mark_eV": -5.2, "upper_mark_eV": -2.1}, "Si 3p": {"electrons_per_atom": 3.4, "centre_eV": -5.14, "lower_mark_eV": -7.4, "upper_mark_eV": -1.7}}, "states_at_the_fermi_level_per_eV_per_atom": 0.34, "mean_states_per_eV_per_atom_in_ranges_from_the_fermi_level": {"−1.5 to 0 eV": 0.27, "−0.3 to 0 eV": 0.22, "0 to 0.3 eV": 0.56, "0 to 1.5 eV": 0.54}, "shares_at_the_fermi_level_percent": {"Ni 3d": 34, "Mn 3d": 19, "Si 3p": 16, "Co 3d": 15, "the rest": 16}, "states_at_the_fermi_level_per_eV_per_atom_of_its_element": {"Mn 3d": 0.26, "Co 3d": 0.2, "Ni 3d": 0.46, "Si 3p": 0.22}}, "structure": {"cell": {"a": 5.672}, "sites": [["Mn", "4a", 0, 0, 0], ["Co", "4c", 0.25, 0.25, 0.25], ["Ni", "4d", 0.75, 0.75, 0.75], ["Si", "4b", 0.5, 0.5, 0.5]], "relaxed_in": "r²SCAN", "starting_structure": "a calculated one from the Alexandria database"}, "ground_state": {"method": "r²SCAN", "program": "our DFT code", "energy_above_hull_meV_per_atom": 43, "magnetic_order": "ferromagnetic"}, "notes_on_the_results": {"notes": ["Within 1.5 eV of the Fermi level the density of states, per eV and atom and averaged over about 0.1 eV, is highest (0.93) at +0.60 eV. It stays above half of that from +0.08 to +0.78 eV. Within 1.5 eV of the Fermi level it is lowest (0.12) at +1.05 eV.", "The remaining notes are on the crystal's structure and ground state.", "The crystal's relaxation moved far from the starting structure.", "The crystal's relaxation began in space group I-4m2 with 4 atoms in the primitive cell, and ended within 0.03 Å of the higher symmetry of space group F-43m."]}, "run_times": {"this_property": ["Our DFT code, r²SCAN single point with density of states (4 atoms, 11×11×11 k-mesh, 20×20×20 k-mesh for the density of states, spin-polarised): 87 s on 4 vCPUs (Intel Xeon)."]}}